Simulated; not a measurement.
{"formula": "ScCo2Al", "space_group": "P4/mmm", "property": "orbital make-up of the electronic states", "method": {"name": "r²SCAN, with Löwdin's projections of the states", "program": "our DFT code", "known_error": "In our tests on 61 crystals, our DFT code and VASP agreed within 0.05 eV on a centre and 1 point on a share nine times in ten, but another choice of orbitals often changes a share by 10 to 60% of itself, and typically moves a centre by 0.1 eV, or by 0.3 for an early metal's d and 0.7 for a metal's p."}, "notes": ["Our DFT code projects the states on free atoms' orbitals, made orthogonal by Löwdin's method, and our own script averages over energy, so counts and shares are approximate.", "A shell's centre is the mean energy of the middle 80% of its filled states, over all its element's atoms, and its marks are the means around their 10% and 90% points. Its count includes its share of the bonds, so a formally empty shell has one too.", "Energies are from the Fermi level, and states are counted down to −12 eV, or −17 for Sc 3d and Al 3p. A shell may have gaps between its marks, so its centre is a mean and needn't be a level. Weight in a distant band can pull a mark far out, and the centre too.", "Densities of states are of both spins, and are converged to about 5%, except beside narrow peaks and in dips. Those at the Fermi level are averaged over about 0.1 eV, so beside a steep edge they take in its tail.", "The rest of the states lies in shells that aren't named, such as most elements' outer s, or in no orbital, as between the atoms. Most metals' empty p shells aren't projected on, so their neighbours' counts and shares take in part of that weight.", "The d shell of Sc is wide enough to take in part of the neighbours' states, so its weight in the filled states and at the Fermi level can be too high.", "The remaining notes are on the crystal's structure and ground state.", "r²SCAN puts the magnetic metals Cr, Fe and Co too low in energy beside many of their compounds, so one that has been made can seem unstable, most of all where that element is among its competing phases.", "r²SCAN can give a metal moments that are too large, or that the real one lacks, and can choose the wrong order."], "caution": "The crystal's structure or ground state is in some doubt; see the notes after the results.", "values": {"filled_shells": {"Sc 3d": {"electrons_per_atom": 2.1, "centre_eV": -2.12, "lower_mark_eV": -4.4, "upper_mark_eV": -0.6}, "Co 3d": {"electrons_per_atom": 8.0, "centre_eV": -1.68, "lower_mark_eV": -3.1, "upper_mark_eV": -0.7}, "Al 3p": {"electrons_per_atom": 2.5, "centre_eV": -3.14, "lower_mark_eV": -6.0, "upper_mark_eV": -0.8}}, "states_at_the_fermi_level_per_eV_per_atom": 0.43, "mean_states_per_eV_per_atom_in_ranges_from_the_fermi_level": {"−1.5 to 0 eV": 1.52, "−0.3 to 0 eV": 0.42, "0 to 0.3 eV": 0.36, "0 to 1.5 eV": 0.38}, "shares_at_the_fermi_level_percent": {"Co 3d": 55, "Sc 3d": 18, "Al 3p": 12, "the rest": 15}, "states_at_the_fermi_level_per_eV_per_atom_of_its_element": {"Sc 3d": 0.31, "Co 3d": 0.47, "Al 3p": 0.21}}, "structure": {"cell": {"a": 4.228, "c": 2.974}, "sites": [["Sc", "1a", 0, 0, 0], ["Co", "2e", 0, 0.5, 0.5], ["Al", "1c", 0.5, 0.5, 0]], "relaxed_in": "r²SCAN", "starting_structure": "a calculated one from the Open Quantum Materials Database"}, "ground_state": {"method": "r²SCAN", "program": "our DFT code", "energy_above_hull_meV_per_atom": 56, "magnetic_order": "antiferromagnetic"}, "notes_on_the_results": {"notes": ["Within 1.5 eV of the Fermi level the density of states, per eV and atom and averaged over about 0.1 eV, is highest (2.56) at −1.25 eV. It stays above half of that from −2.48 to −0.58 eV, which reaches beyond those 1.5 eV. Within 1.5 eV of the Fermi level it is lowest (0.21) at +0.60 eV.", "The remaining notes are on the crystal's structure and ground state.", "Another structure of this formula, one from the Materials Project in space group Fm-3m, lies 51 meV per atom below the crystal."]}, "run_times": {"this_property": ["Our DFT code, r²SCAN single point with density of states (8 atoms, 486 k-points, 2,816-point k-mesh for the density of states, spin-polarised): 38 s on 16 vCPUs (Intel Xeon)."]}}